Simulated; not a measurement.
{"formula": "BaU4O10", "space_group": "I4/mmm", "property": "magnetic ordering temperature, exchange couplings and magnons", "method": {"name": "r²SCAN linear response, with a classical Monte Carlo", "program": "The DFT code and UppASD 6.0.2", "known_error": "Our tests had too few crystals with such spins to give its error, but a weak ferromagnet's temperature can be over ten times too high."}, "notes": ["These values belong to the calculated collinear order, which may well not be the real one, and another order would have others.", "The spins are turned slightly, with all the electrons free to relax, and the energy is mapped on E = −Σ J e·e over pairs of unit vectors, so a positive J favours parallel spins.", "The response is on a k-mesh of 459 points, with 162 empty bands and a smearing of 0.1 eV.", "The response leaves out the U with which the crystal was relaxed.", "The Curie–Weiss temperature is much rougher than an ordering temperature, and can have the wrong sign where couplings compete.", "An element's sites are numbered as they come in the structure.", "The remaining notes are on the crystal's structure and ground state.", "The ground state's moments on uranium are the spins alone, without the orbital moments that spin–orbit coupling brings. The real moments on uranium, and their order, may be quite different, or they may vanish.", "r²SCAN+U can choose the wrong magnetic order, or give one to a crystal that really has none."], "caution": "Some of these results are doubtful; see the notes after them.", "values": {"curie_temperature_K": null}, "structure": {"cell": {"a": 3.839, "c": 28.591}, "sites": [["Ba", "2a", 0, 0, 0], ["U", "4e", 0, 0, 0.2015], ["U", "4e", 0, 0, 0.3966], ["O", "4d", 0, 0.5, 0.25], ["O", "8g", 0, 0.5, 0.0652], ["O", "8g", 0, 0.5, 0.1555]], "relaxed_in": "r²SCAN+U (U = 1 eV on uranium)", "starting_structure": "a calculated one from the Alexandria database"}, "ground_state": {"method": "r²SCAN+U", "program": "dft", "energy_above_hull_meV_per_atom": 91, "magnetic_order": "ferromagnetic", "kind_of_order_is_decided_in_this_method": false}, "notes_on_the_results": {"notes": ["Because of the f moments of U, none of the figures below is given as a value.", "An oxide or a halide without a gap is often a false metal, whose couplings can be far from the real crystal's.", "In this calculation it is a metal. Its spins are U1 1.75 and U2 1.25 μB, with what they induce around them. Spin–orbit coupling is left out, and the functional describes the f moments of U badly, so what follows may be far from the truth.", "The chief couplings in meV, each with the first atom's number of such neighbours: U1–U1 +17.6 (2 at 3.84 Å), +8.0 (2 at 3.84 Å), +7.7 (2 at 3.88 Å), +1.9 (2 at 3.88 Å), +1.3 (2 at 5.43 Å), −0.2 (2 at 5.43 Å); U2–U2 +4.7 (4 at 3.84 Å), +1.2 (2 at 5.43 Å), +0.7 (2 at 5.43 Å), +0.44 (1 at 5.91 Å); U1–U2 +9.6 (2 at 3.90 Å), +2.7 (2 at 3.90 Å).", "All of one atom's couplings add up to: U1 +95.4, U2 +46.1 meV. The model fades them out between 7 and 14 Å, and each sum is of the faded ones, though the chief couplings are given whole. Pairs that the crystal's symmetry relates have different couplings in this order, which no Heisenberg model on a rigid lattice would give. The couplings are therefore averaged, and then add up to: U1 +95.4, U2 +46.1 meV.", "This order isn't quite stable in the model, but cooling it in UppASD finds nothing that is lower by a thousandth of its energy. That is for the averaged couplings. With those that were calculated, a small turn lowers this order's energy.", "In a classical Monte Carlo (UppASD) it orders at 194 K, against 314 K in mean field. In one direction its order has next to no stiffness, since its layers or chains are hardly coupled or since couplings cancel, and a lone layer or chain of such spins never quite orders. So the Monte Carlo's figure is only an estimate: the temperature at which the order spreads across the finite sample that was simulated, or across one of its layers. Whether and where the real crystal orders would depend on its anisotropy and on quantum fluctuations, which are left out. The Curie–Weiss temperature is +300 K.", "Since this order isn't stable in the model, it has no magnons.", "The remaining notes are on the crystal's structure and ground state.", "The magnetic order is undecided, since a further order might lie lower by a rougher run, and the search that included it couldn't be completed.", "The crystal comes out as a metal with its U, which suits insulators: a U favours moments, and an order of charges or orbitals that would open a gap can be missed."]}, "run_times": {"this_property": ["r²SCAN single point (15 atoms, 81 k-points, spin-polarised, light settings): 85 s on 4 vCPUs (Intel Xeon).", "r²SCAN single point with exchange couplings (15 atoms, 459 k-points, spin-polarised): 30 min on 32 vCPUs (AMD EPYC).", "UppASD, classical Heisenberg Monte Carlo temperature scan with the model's ground state (4 spins and 450 couplings per cell, supercells of some thousands of spins): 71 s on 16 vCPUs (AMD EPYC).", "Together these used 17 vCPU-hours."]}}